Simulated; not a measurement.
{"formula": "VPO4", "space_group": "Pnma", "property": "magnetocrystalline anisotropy and orbital moments", "method": {"name": "r²SCAN with spin–orbit coupling, in the projected form, by second variation, without the spins' canting", "program": "dft", "known_error": "Our tests hardly cover such a crystal, and so don't give its error. r²SCAN has no unique form for spins that can tilt. On 60 random magnets with small cells, in the DFT code but with older PAW data and coarser k-meshes, the spin–orbit part in its multicollinear form, which we trust less, differed from the projected form's by a median of 21%, and had the other sign for 6."}, "notes": ["Spin–orbit coupling is added to the collinear state by second variation. In r²SCAN the spin moments within atomic spheres are V ±1.51 μB. This calculation leaves out the U, so its moments and gap differ from the ground state's. Without spin–orbit coupling, and on a rough k-mesh, the gap is about 0.9 eV.", "The anisotropy is for 0 K, and includes the dipolar energy. We haven't tested the orbital moments against measurements.", "The remaining notes are on the crystal's structure and ground state.", "In our tests on oxides, the gap in r²SCAN with a U missed measured ones by 0.5 eV on average, and was about as often too wide as too narrow.", "r²SCAN+U can choose the wrong magnetic order, or give one to a crystal that really has none."], "caution": "Some of these results are doubtful; see the notes after them.", "values": {"anisotropy_constant_MJ_per_m3": 0.1, "anisotropy_energy_meV_per_magnetic_atom": 0.044, "easy_axis": "b", "hard_axis": "c", "direction_is_clear_of_the_known_error": false, "orbital_moments_μB": {"spins along b": {"V": -0.031}, "spins along a": {"V": -0.036}}}, "structure": {"cell": {"a": 9.925, "b": 5.793, "c": 4.873}, "sites": [["V", "4c", 0.2321, 0.25, 0.0227], ["P", "4c", 0.4041, 0.25, 0.5899], ["O", "4c", 0.0538, 0.25, 0.8552], ["O", "4c", 0.3762, 0.25, 0.2855], ["O", "8d", 0.1692, 0.5451, 0.2396]], "relaxed_in": "r²SCAN+U (U = 1 eV on V)", "starting_structure": "a calculated one from the Alexandria database"}, "ground_state": {"method": "r²SCAN+U", "program": "dft", "energy_above_hull_meV_per_atom": 38, "magnetic_order": "antiferromagnetic"}, "notes_on_the_results": {"notes": ["In the calculated order, spins are parallel out to 4.87 Å, and opposed in all of the V–V pairs at 5.44 Å and in all at 5.63 Å. The real crystal's pattern can be another.", "These values may be far off, even in sign, since it is an insulator whose V has 2 of one spin's d orbitals, and none of the other's, over 80% full.", "The easiest direction comes out as b. Spins along a cost 0.044 meV per magnetic atom more, and along c, the hardest, 0.069. The barrier between the first two is K = 0.101 MJ/m³. K is less than semilocal functionals usually miss by in an insulator, so which direction is easier isn't settled.", "In meV per magnetic atom, the energy along a less that along b is made of +0.0170 from spin–orbit coupling in second variation and +0.0269 from the dipolar fields between the atoms (without a sample's shape). Half the change in each element's spin–orbit energy is V +0.0220, P −0.0004, O −0.0046. That splits what two elements cause together equally between them, and would add up to the first part if second order were exact.", "Orbital moments are means over a site's atoms, projected on orthogonalised (Löwdin) atomic orbitals, in second variation, and positive where parallel to the atom's spin.", "The dipolar part is summed over the spin density of the run without spin–orbit coupling. It leaves out each atom's field on itself, taking an atom to be all the points that lie nearest to it. With touching spheres as the atoms, it would be +0.0315 meV per magnetic atom, in place of +0.0269.", "In its projected form, r²SCAN sees the spin density only along the direction that is being tested, so a tilt of the spins away from that direction has no exchange field. Symmetry lets the spins cant when they lie along some of these directions. The projected form leaves out the energy of that canting, which can exceed the whole anisotropy, and reverse its sign. Second variation in the multicollinear form, which includes canting but can also give an ion a false anisotropy, above all one of spin ½, would make the whole energy along a less that along b +0.056 meV per magnetic atom, in place of +0.044.", "The finest k-mesh has 512 points, with a smearing of 0.05 eV. The directions are compared by their free energies at that smearing. The PAW data and the cutoff, of 594 eV, are the defaults of the DFT code.", "The remaining notes are on the crystal's structure and ground state.", "The crystal lies 38 meV per atom above another structure of this formula, a measured one (COD 8103857) in space group Cmcm."]}, "run_times": {"this_property": ["r²SCAN single point, 2 runs (24 atoms, spin-polarised): 38 s (32 k-points) and 85 s (64 k-points) on 4 vCPUs (Intel Xeon).", "NumPy and SciPy, dipolar sum over the spin density: 30 s on 4 vCPUs (Intel Xeon).", "r²SCAN single point with force-theorem magnetic anisotropy, continued from the converged state, 3 runs (24 atoms, 64 k-points, spin-polarised): from 1.7 min to 9.8 min (512-point k-mesh for the non-self-consistent bands) on 4 vCPUs (Intel Xeon), summing to 19 min.", "Together these used 88 vCPU-minutes."]}}